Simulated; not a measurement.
{"formula": "Ru2Ge3", "space_group": "P-4c2", "property": "Seebeck coefficient against doping and temperature", "of": {"carriers": "electrons"}, "method": {"name": "Boltzmann equation at a constant relaxation time, on r²SCAN's bands with spin–orbit coupling", "program": "The DFT code and BoltzTraP2 26.3.1", "known_error": "In our tests on 18 doped crystals with gaps under 1 eV in r²SCAN, it missed 76 measured coefficients by 24 μV/K in the median, and nine in ten by under 100. Our checks add no k-points between the lines that a note describes, so a value can occasionally be off by several times what they show, above all where many bands cross near an edge, as in a supercell."}, "notes": ["In an intermetallic compound of a transition metal, HSE06 can make the gap far too wide.", "The undoped values hang on the gap, and the coefficient above all on the assumption that electrons and holes have the same relaxation time. At 300 K they hold only for a perfect crystal, since a real one's defects can outnumber so few carriers.", "Each mass is that of one parabolic band with as many electrons and the same conductivity or Seebeck coefficient. Those are of the electrons alone, and count the undoped crystal's own among them.", "The values without an axis are for grains of all orientations side by side.", "While one sign of carrier conducts, the coefficient depends on how the relaxation time changes with energy, and not on its length. The second set of values has scattering in proportion to the density of states, which in doped crystals missed measurements by more, nearly always falling short, and sometimes had the wrong sign.", "Doping only moves the Fermi level in the static crystal's bands, which is crude at 10²¹ per cm³. Phonon drag and polarons are left out, and whether the crystal can be so doped or so heated isn't calculated.", "The remaining notes are on the crystal's structure and ground state.", "A real form can lie above another if it is made at high pressure or temperature. DFT can also misrank two forms, as r²SCAN puts rutile above anatase, and hcp Co above bcc.", "In an intermetallic compound, boride, carbide or silicide of a transition metal, the gap in r²SCAN can be too wide as well as too narrow."], "caution": "Some of these results are doubtful; see the notes after them.", "structure": {"cell": {"a": 5.736, "c": 9.278}, "sites": [["Ru", "2a", 0, 0, 0.25], ["Ru", "2d", 0.5, 0.5, 0], ["Ru", "4i", 0, 0.5, 0.1233], ["Ge", "4e", 0.3265, 0.3265, 0.25], ["Ge", "8j", 0.1517, 0.2823, 0.9143]], "relaxed_in": "r²SCAN", "starting_structure": "a calculated one from the Materials Project"}, "values": {"net_doping_per_cm3": [1e+18, 1e+19, 1e+20, 1e+21], "seebeck_coefficient_microvolt_per_K": {"300 K": [-661, -464, -270, -111], "600 K": [172, -477, -362, -176], "900 K": [190, 71, -366, -216]}, "seebeck_coefficient_with_scattering_by_density_of_states_microvolt_per_K": {"300 K": [-600, -410, -219, -83], "600 K": [421, 292, -288, -141], "900 K": [262, 296, 161, -166]}, "seebeck_coefficient_by_axis_microvolt_per_K": {"a": {"300 K": [-659, -461, -267, -104], "600 K": [-42, -513, -354, -168], "900 K": [86, -87, -380, -209]}, "c": {"300 K": [-718, -524, -339, -180], "600 K": [416, -226, -438, -240], "900 K": [286, 272, -287, -259]}}, "conductivity_over_relaxation_time_1e18_per_ohm_m_s": {"300 K": [0.012, 0.12, 1.2, 12], "600 K": [0.074, 0.13, 1.2, 12], "900 K": [0.7, 0.55, 1.2, 11]}, "conductivity_over_relaxation_time_by_axis_1e18_per_ohm_m_s": {"a": {"300 K": [0.017, 0.17, 1.7, 16], "600 K": [0.059, 0.17, 1.6, 16], "900 K": [0.51, 0.46, 1.6, 15]}, "c": {"300 K": [0.0017, 0.017, 0.18, 2.8], "600 K": [0.1, 0.049, 0.33, 4.3], "900 K": [1.1, 0.72, 0.55, 5.0]}}, "undoped_seebeck_coefficient_microvolt_per_K": {"300 K": 606, "600 K": 301, "900 K": 198}, "undoped_seebeck_coefficient_with_scattering_by_density_of_states_microvolt_per_K": {"300 K": 775, "600 K": 386, "900 K": 258}, "undoped_seebeck_coefficient_by_axis_microvolt_per_K": {"a": {"300 K": 364, "600 K": 169, "900 K": 103}, "c": {"300 K": 807, "600 K": 414, "900 K": 285}}, "undoped_conductivity_over_relaxation_time_1e18_per_ohm_m_s": {"300 K": 0.00042, "600 K": 0.1, "900 K": 0.73}, "undoped_conductivity_over_relaxation_time_by_axis_1e18_per_ohm_m_s": {"a": {"300 K": 0.00028, "600 K": 0.069, "900 K": 0.52}, "c": {"300 K": 0.00069, "600 K": 0.16, "900 K": 1.2}}, "undoped_carriers_of_each_sign_per_cm3": {"300 K": 3900000000000000.0, "600 K": 9.9e+17, "900 K": 8.4e+18}, "fermi_level_above_the_conduction_band_bottom_eV": {"300 K": [-0.13, -0.07, -0.01, 0.09], "600 K": [-0.3, -0.2, -0.08, 0.07], "900 K": [-0.36, -0.32, -0.17, 0.03]}, "conductivity_mass_in_electron_masses": {"300 K": [2.3, 2.3, 2.3, 2.4], "600 K": [2.4, 2.4, 2.4, 2.4], "900 K": [2.4, 2.4, 2.4, 2.5]}, "seebeck_mass_in_electron_masses": {"300 K": [3.7, 3.7, 3.7, 4.1], "600 K": [3.9, 3.9, 3.9, 3.9], "900 K": [3.7, 3.7, 3.7, 3.7]}, "highest_power_factor_over_relaxation_time_1e10_W_per_m_K2_s": {"300 K": 14, "600 K": 37, "900 K": 53}, "doping_at_that_power_factor_per_cm3": {"300 K": 1e+21, "600 K": 1e+21, "900 K": 1e+21}, "seebeck_coefficient_at_that_power_factor_microvolt_per_K": {"300 K": -111, "600 K": -176, "900 K": -216}, "gap_of_these_bands_eV": 0.46}, "ground_state": {"method": "r²SCAN", "program": "dft", "energy_above_hull_meV_per_atom": 6, "magnetic_order": "none"}, "notes_on_the_results": {"notes": ["The undoped crystal's own electrons and holes change the coefficient by 10 μV/K or more up to 10¹⁹ per cm³ at 600 K and up to 10²⁰ at 900 K, and the second set's often at heavier doping and lower temperature too. Those values, of which some even have their sign reversed, hang on the gap, and on giving electrons and holes the same relaxation time. HSE06 gives these bands a gap of 0.78 eV.", "The bands have a gap of 0.46 eV, against a gap of 0.46 eV without spin–orbit coupling.", "Within 0.3 eV of their bottom, the conduction bands have minima at Γ (one valley), at Z (one valley, 0.03 eV higher), at Γ (one valley, in one spin–orbit branch, 0.15 eV higher) and at X (2 valleys, in one spin–orbit branch, 0.30 eV higher). Valleys with a barrier of under 15 meV between them count as one. Where the coupling parts the spins, a valley that is named for a point may lie beside it. Where two bands cross, the interpolation can make the crossing look like a valley.", "The sums count the calculated bands' states within 1.2 eV of the band edges, with BoltzTraP2's limit on the Fermi function's argument (fd._FD_XMAX) set to 60. For the second set, our script finds the mean squared velocity at each energy in bins of 0.005 meV, on up to eight randomly shifted k-meshes.", "BoltzTraP2 interpolated the bands from 432 k-points that symmetry leaves distinct, and misses further points near the edges by about 1 meV. The crystal's lattice planes lie up to 9.3 Å apart, so each k-point near a band edge was put on a line of 16 across the zone, at right angles to those planes. As a check, the sums were repeated with lines of half as many, and with a Fourier series that is smoother from one line to the next, each time with other random shifts. That changes the given tables of Seebeck coefficients and conductivities by 3% or less, with a coefficient's size taken as at least 86 μV/K and at most 500.", "The highest power factor is sought among the dopings of 10¹⁷ to 10²¹ per cm³ that give the coefficient the carriers' own sign, and leave the Fermi level within 0.5 eV of the gap. At 300, 600 and 900 K it is still rising at one of those limits.", "The remaining notes are on the crystal's structure and ground state.", "The crystal lies 6 meV per atom above another structure of this formula, one from the Materials Project in space group Pbcn."]}, "run_times": {"this_property": ["r²SCAN+SOC single point with band energies, 6 runs (20 atoms, 64 k-points): from 41 s (bands at 21 k-points) to 5.5 min (bands at 113 k-points) on 16 vCPUs, summing to 18 min.", "BoltzTraP2, band interpolation and Boltzmann transport, 3 runs (20 atoms, 32 bands): from 23 s (234 irreducible k-points) to 31 s (432 irreducible k-points) on 4 vCPUs (AMD EPYC), summing to 84 s.", "BoltzTraP2, band interpolation and search for valleys (20 atoms, 32 bands, 99 irreducible k-points): 2 s on 4 vCPUs (Intel Xeon).", "Together these used 4.8 vCPU-hours."]}}